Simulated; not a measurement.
{"material": "amorphous Si₈₂Al₁₁Ti₇ oxide", "family": "silicate, aluminate and oxynitride glasses", "design": {"Al": 11, "Mg": 0, "Sr": 0, "La": 0, "Y": 0, "Sc": 0, "Ta": 0, "Ti": 7, "nitrogen": 0}, "nominal_atomic_percent": {"Si": 27.84, "Al": 3.73, "Ti": 2.38, "O": 66.04}, "method": "A learned potential (a NEP fitted to r²SCAN) cooled 16 melts of about 400 atoms from 3992 K at 7 K/ps in LAMMPS. Anions were kept from pairing in the melts, and any percentage of N in the name is of the anions. The densities and neighbours are the potential's, at 300 K, over the 16 that stayed amorphous. The mean coordination counts the anions around a cation, which lie within 2.4 Å of Al, 2.1 Å of Si and 2.55 Å of Ti. The neighbours are counted in the same way. The rest are means over small cells, which the potential quenched faster. r²SCAN in the DFT code relaxed the atoms without spin, in a cell whose volume the potential had set, and HSE06 was run on the result. A gap lies between a cell's highest filled and lowest empty levels at Γ, so tail and defect states count. The formation energy is from the elements' crystals and O₂ and N₂ molecules, with no correction. The quench is many orders of magnitude faster than any real melt's, and the glass has no hydrogen or pores, so a deposited film may be denser or lighter. This composition may crystallise or unmix when it is really melted.", "check_against_measurements": {"summary": "This method's density was compared with 56 measurements on bulk silicate, aluminate and oxynitride glasses, of which 23 were new after the potential's last refit. It was 4% low on average and 11% low at worst, in the only glass with Ta, and a change between two glasses was off by 3.7% (root mean square). Only one glass had Ti, and every one with nitrogen also had Mg, Sr, Sc, Y or La. The number density is the same quantity over the known mean mass, so it has the same errors. No deposited film was compared, and nor was any gap, formation energy or coordination number.", "properties": {"density": {"bar": "met", "least_change_taken_as_resolved": "8%"}, "number density": {"bar": "met", "least_change_taken_as_resolved": "8%"}}}, "density_g_per_cm3": {"mean": 2.249, "standard_error": 0.011}, "atoms_per_nm3": {"mean": 65.957, "standard_error": 0.332}, "mean_coordination": {"mean": 4.021, "standard_error": 0.003}, "formation_energy_ev_per_atom": {"mean": -2.932, "standard_error": 0.009}, "r2scan_gap_ev": {"mean": 3.276, "standard_error": 0.318}, "hse06_gap_ev": {"mean": 4.641, "standard_error": 0.325}, "each_glass_density_g_per_cm3": [2.29, 2.237, 2.259, 2.247, 2.222, 2.254, 2.309, 2.249, 2.281, 2.143, 2.298, 2.248, 2.224, 2.221, 2.184, 2.315], "neighbours": {"Al": {"O": {"number": 3.979, "distance_angstrom": 1.776}}, "Si": {"O": {"number": 4.0, "distance_angstrom": 1.625}}, "Ti": {"O": {"number": 4.329, "distance_angstrom": 1.884}}}, "small_cells": {"asked": 6, "relaxed": 6, "with_hse06": 6, "whose_relaxation_ended_early": 0, "with_crystalline_order": 0}, "run_times": ["a learned potential's quench at 7 K/ps in LAMMPS, 4 melts to a run, 4 runs (398 to 400 atoms): 2,998 to 4,522 s each on 4 vCPUs (AMD EPYC, Intel Xeon).", "a learned potential's quench of 6 small cells in LAMMPS (80 atoms): 179 s on 4 vCPUs (AMD EPYC).", "r²SCAN relaxation, 6 runs (80 to 82 atoms): 19 to 108 s each on 16 vCPUs (AMD EPYC, Intel Xeon).", "r²SCAN single point, 6 runs (80 to 82 atoms): 6 to 14 s each on 16 vCPUs (AMD EPYC, Intel Xeon).", "HSE06 single point, 6 runs (80 to 82 atoms): 23 to 38 s each on 16 vCPUs (Intel Xeon)."]}